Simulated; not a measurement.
{"formula": "Zn2GeSiN4", "space_group": "I-42m", "property": "band gap", "method": {"name": "HSE06, without phonons or spin–orbit coupling, but for the values that name the coupling", "program": "dft", "known_error": "In our tests on 150 semiconductors to which it gave 1 to 4 eV, HSE06 missed the measured gap by 0.3 eV on average, and was up to about 1 eV too narrow in ionic ones."}, "notes": ["Coordinates of k are in the reciprocal axes of the conventional cell."], "caution": "The crystal's structure or ground state is in some doubt; see the notes after the results.", "structure": {"cell": {"a": 4.309, "c": 9.227}, "sites": [["Zn", "4d", 0, 0.5, 0.25], ["Ge", "2a", 0, 0, 0], ["Si", "2b", 0, 0, 0.5], ["N", "8i", 0.2383, 0.2383, 0.3919]], "relaxed_in": "r²SCAN", "starting_structure": "a calculated one from the Alexandria database"}, "values": {"band_gap_eV": 3.22, "gap_type": "indirect", "valence_top_at": "zone-boundary point k = (0.5, 0.5, 0)", "conduction_bottom_at": "Γ", "least_direct_gap_eV": 3.29, "least_direct_gap_at": "Γ", "band_gap_with_spin_orbit_eV": 3.22}, "ground_state": {"method": "r²SCAN", "program": "dft", "energy_above_hull_meV_per_atom": 73, "band_gap_eV": 2.22, "magnetic_order": "none"}, "notes_on_the_results": {"notes": ["Spin–orbit coupling doesn't change the gap in r²SCAN on this structure, and so is taken not to change HSE06's.", "The remaining notes are on the crystal's structure and ground state.", "Another structure of this formula, one from the Materials Project in space group P2_1, lies 67 meV per atom below the crystal."]}, "run_times": {"this_property": ["HSE06 single point with band energies (8 atoms, 147 k-points, bands at 2 k-points): 11 s on 16 vCPUs (AMD EPYC).", "r²SCAN+SOC single point with band energies (8 atoms, 128 k-points, with a search for the band edges over many further k-points): 11 s on 16 vCPUs (AMD EPYC).", "Together these used 5.9 vCPU-minutes.", "Of these, the runs added for a study of the band edges with spin–orbit coupling (methods run: r²SCAN+SOC) used 2.9 vCPU-minutes.", "A calculation may also rest on runs that weren't added for it."]}}